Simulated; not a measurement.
{"material": "amorphous SiO₂/largely crystalline HfO₂ with an oxide layer of 50% Ce and 50% Y", "family": "dipole layers between amorphous silica and largely crystalline hafnia", "design": {"dopant": "Y", "codopant": "Ce", "share": 50}, "added_cations_1e14_per_cm2": {"Ce": 3.63, "Y": 3.63}, "method": "Learned potentials made this structure. NEP89 quenched the two films, and PET-MAD relaxed them, and then, with every mass set to 25 u, melted the middle of the stack at 5000 K, held it at 3200 K for 4.5 ps, cooled it to 1400 K in 9 ps and then to 100 K, and relaxed it. r²SCAN at 500 eV (PAW, Γ point, dipole correction) then relaxed it for up to 12 steps, towards 0.12 eV/Å. Atoms tagged 0 stayed where the potentials put them, and those tagged 2 moved as one body. The undoped stacks' and crystalline oxides' values were calculated beforehand in the DFT code, with the same PAW files. A threshold shift is the vacuum step of a blank, which is the same stack with a layer of HfO₂, less this stack's.", "check_against_measurements": "This method missed its check: for six elements, differences between mean shifts were 0.32 V off, where 0.25 was allowed and predicting no change gives 0.44. That supports a large change's direction, and not its size. The other quantities are unchecked. No measured shift was compared for Ce. Measured with Y alone, in other stacks: −0.14 V for 0.1 nm of its oxide, and −0.22 V for 0.7 nm (Zheng et al., IEEE Transactions on Electron Devices, 2022).", "limits": "There is no silicon channel, gate metal or fixed charge, and the layer was put at the interface by hand. The potentials have no explicit long-range electrostatics. PET-MAD's energies favour large dipoles more than r²SCAN's do, so it probably exaggerates differences between layers. The slab's free faces can set its gap. The melt's height is fixed by an assumed volume for each oxide, which the added thickness mostly repeats.", "note": "This is one small glass. Its step scatters from glass to glass by 0.6 to 1.2 V, depending on the layer, so only the mean of many is a prediction. A state's shares are as the DFT code divides it among the atoms, and another division would give other shares.", "zero_of_the_shifts": "The blank only adds HfO₂ to HfO₂, which should shift nothing, yet its vacuum step lies 0.26 ± 0.05 V from that of the stack with no layer, for an unknown cause. So the zero of these shifts is unsure by about that much, and those from the blank were mostly more negative than the measured ones.", "threshold_shift_of_all_cells_V": {"mean": -0.413, "standard_error": 0.062, "cells": 125, "mean_from_the_stack_with_no_layer": -0.145}, "r2SCAN": {"vacuum_step_hafnia_less_silica_eV": -0.316, "slab_gap_eV": 1.489, "highest_filled_state_shares": {"O": 0.89, "Si": 0.0, "Hf": 0.04, "Ce": 0.07, "Y": 0.0}, "lowest_empty_state_shares": {"O": 0.04, "Si": 0.0, "Hf": 0.0, "Ce": 0.95, "Y": 0.0}, "threshold_shift_V": -1.234, "largest_force_left_eV_per_angstrom": 1.339, "dopants": {"Ce": {"effective_coordination_number": 4.24, "oxygen_bond_angstrom": 2.198, "share_of_its_oxygens_on_Si": 0.24, "share_of_its_oxygens_on_Hf": 0.82}, "Y": {"effective_coordination_number": 4.78, "oxygen_bond_angstrom": 2.231, "share_of_its_oxygens_on_Si": 0.65, "share_of_its_oxygens_on_Hf": 0.47}}, "Si_O_Si_bridges": 39, "oxygens_on_one_Si": 18, "O_O_bonds": 0}, "structure_from_the_learned_potentials": {"cell_angstrom": [10.5, 10.5, 29.0], "elements": "O O Si O O O O O O O Si O O O Si Si O O Si Si O O Si Si O O Si O Si Si O Si Si Si Si Si O Si Si O Si O Si O O O O O Si O O O O O O Si O O O O O O O Si O O Si O O O O O Hf O O Hf O O O O O Hf Hf Hf O Hf O O O O Hf O O O Hf O O Hf Hf O O O O O O O Hf O O O Hf Hf Hf O O O O O O O O Hf O O O Hf Hf Hf O Hf O Hf O O Hf O O O O Hf Hf Hf O O Ce O O Ce O O Ce O Y O O Ce O Y Y O O O O O Y O", "tags": "0101110100101101000010010111110001110000000001010000111101111101111110002112122122111122222122111122112112122111211221212211211212222112112212211111111111111111111111", "positions_angstrom": [[8.918, 8.432, 8.268], [7.472, 3.469, 16.165], [9.775, 1.052, 7.035], [8.159, 10.313, 9.953], [6.483, 8.498, 10.02], [5.839, 0.325, 11.018], [4.837, 8.443, 7.866], [9.26, 3.172, 13.864], [6.283, 1.078, 8.482], [0.777, 1.049, 6.447], [8.25, 6.83, 14.497], [5.702, 6.305, 5.438], [1.09, 9.817, 9.814], [4.776, 6.622, 9.836], [7.134, 6.383, 6.31], [2.757, 2.196, 15.084], [3.78, 4.45, 5.183], [2.109, 9.531, 5.322], [1.842, 8.138, 6.164], [5.511, 2.351, 7.836], [9.166, 7.907, 13.674], [2.535, 3.349, 7.137], [4.111, 5.93, 5.834], [7.825, 3.872, 10.236], [6.579, 3.515, 7.614], [9.076, 7.862, 10.684], [0.702, 0.89, 9.728], [3.959, 4.693, 11.31], [9.324, 9.426, 14.326], [8.108, 8.705, 9.767], [4.159, 5.885, 7.458], [8.142, 3.76, 7.336], [2.794, 3.078, 8.706], [2.332, 4.782, 13.947], [2.374, 4.995, 11.057], [8.068, 3.954, 13.114], [8.94, 2.442, 6.735], [2.239, 0.499, 6.02], [9.228, 8.556, 6.678], [8.087, 7.658, 5.908], [5.133, 6.892, 8.301], [8.111, 5.044, 6.311], [3.501, 2.99, 5.872], [4.367, 2.756, 8.905], [4.866, 2.257, 6.362], [1.751, 4.377, 12.469], [2.849, 6.98, 5.515], [6.425, 4.671, 10.197], [3.508, 9.333, 8.196], [3.264, 0.193, 7.302], [6.653, 6.576, 7.852], [2.259, 8.384, 7.733], [9.088, 6.373, 15.842], [1.261, 5.062, 15.136], [6.773, 7.602, 14.658], [5.206, 9.272, 10.782], [0.204, 7.961, 6.22], [2.139, 4.232, 9.627], [7.5, 2.298, 10.422], [5.778, 6.202, 12.292], [4.88, 8.79, 12.29], [3.378, 3.652, 14.617], [8.663, 4.085, 8.847], [6.977, 0.887, 9.939], [3.891, 9.525, 9.797], [8.596, 4.267, 11.583], [5.281, 5.524, 10.942], [1.964, 1.742, 9.118], [6.734, 2.991, 13.156], [9.102, 10.183, 6.426], [2.8, 1.732, 5.09], [9.939, 0.973, 8.654], [10.324, 8.294, 23.484], [4.911, 0.273, 20.129], [9.344, 1.75, 17.03], [6.823, 3.046, 23.486], [3.87, 4.739, 17.763], [1.576, 4.339, 23.858], [3.324, 1.57, 22.096], [7.03, 7.126, 17.604], [10.322, 9.545, 21.9], [3.324, 3.044, 23.484], [5.767, 4.398, 16.806], [9.949, 7.911, 16.976], [2.774, 1.638, 16.623], [10.274, 4.988, 19.573], [8.574, 1.9, 23.91], [3.324, 6.821, 22.098], [6.825, 6.82, 22.098], [8.572, 9.589, 23.858], [8.574, 5.708, 22.385], [10.288, 9.624, 18.152], [10.325, 6.823, 22.094], [1.573, 1.898, 23.908], [4.012, 1.599, 18.486], [8.175, 8.302, 19.869], [5.567, 8.365, 19.606], [10.366, 8.806, 19.932], [3.324, 8.294, 23.485], [5.073, 1.898, 23.91], [5.316, 2.423, 17.111], [8.798, 0.252, 20.301], [10.323, 1.572, 22.098], [1.164, 0.33, 20.188], [7.111, 1.67, 18.967], [5.074, 7.148, 23.91], [6.834, 6.746, 19.556], [6.823, 9.544, 21.902], [10.323, 4.295, 21.904], [0.222, 4.107, 17.918], [6.946, 10.037, 19.723], [7.325, 1.539, 16.936], [6.825, 8.293, 23.485], [2.527, 2.647, 19.225], [3.446, 10.141, 18.002], [5.07, 4.339, 23.859], [8.57, 4.34, 23.86], [3.769, 7.564, 17.936], [6.824, 1.571, 22.098], [5.021, 3.012, 19.832], [8.576, 7.148, 23.91], [5.074, 0.458, 22.385], [10.162, 6.917, 18.742], [5.071, 5.996, 15.728], [3.323, 4.294, 21.9], [3.479, 4.389, 19.744], [7.068, 3.444, 19.942], [1.572, 0.459, 22.383], [5.093, 5.718, 20.313], [5.073, 5.709, 22.386], [5.073, 9.588, 23.858], [8.572, 0.46, 22.385], [6.823, 4.293, 21.902], [4.011, 8.507, 15.227], [3.56, 8.96, 19.613], [1.572, 9.589, 23.856], [3.571, 0.999, 14.289], [6.757, 4.76, 18.494], [3.324, 9.543, 21.901], [10.324, 3.044, 23.486], [4.934, 7.238, 13.74], [1.573, 5.709, 22.386], [1.572, 7.148, 23.91], [9.138, 3.142, 19.811], [5.78, 8.445, 16.732], [1.828, 6.481, 10.84], [1.313, 7.99, 16.334], [2.915, 6.385, 16.484], [1.768, 8.224, 19.985], [1.652, 5.312, 20.243], [5.921, 1.03, 13.527], [8.515, 0.098, 13.521], [2.351, 9.934, 15.774], [3.203, 6.169, 13.862], [8.368, 5.542, 20.323], [10.412, 1.523, 18.985], [7.918, 5.412, 13.793], [9.93, 3.82, 15.913], [10.365, 1.394, 13.18], [0.397, 9.958, 14.347], [0.272, 1.478, 11.141], [1.169, 2.26, 14.736], [6.389, 0.518, 15.351], [6.798, 10.068, 17.716], [0.541, 7.828, 9.848], [8.826, 9.183, 15.864]]}, "structure_after_r2SCAN": {"cell_angstrom": [10.5, 10.5, 29.0], "elements": "O O Si O O O O O O O Si O O O Si Si O O Si Si O O Si Si O O Si O Si Si O Si Si Si Si Si O Si Si O Si O Si O O O O O Si O O O O O O Si O O O O O O O Si O O Si O O O O O Hf O O Hf O O O O O Hf Hf Hf O Hf O O O O Hf O O O Hf O O Hf Hf O O O O O O O Hf O O O Hf Hf Hf O O O O O O O O Hf O O O Hf Hf Hf O Hf O Hf O O Hf O O O O Hf Hf Hf O O Ce O O Ce O O Ce O Y O O Ce O Y Y O O O O O Y O", "tags": "0101110100101101000010010111110001110000000001010000111101111101111110002112122122111122222122111122112112122111211221212211211212222112112212211111111111111111111111", "positions_angstrom": [[8.918, 8.432, 8.268], [7.498, 4.284, 15.98], [9.775, 1.052, 7.035], [8.198, 10.364, 9.958], [6.464, 8.606, 9.968], [5.882, 0.436, 10.972], [4.837, 8.443, 7.866], [9.616, 3.705, 13.886], [6.283, 1.078, 8.482], [0.777, 1.049, 6.447], [8.383, 7.412, 14.283], [5.702, 6.305, 5.438], [1.078, 9.87, 9.882], [4.833, 6.625, 9.842], [7.134, 6.383, 6.31], [3.508, 2.58, 14.648], [3.78, 4.45, 5.183], [2.109, 9.531, 5.322], [1.842, 8.138, 6.164], [5.511, 2.351, 7.836], [9.304, 8.545, 13.553], [2.535, 3.349, 7.137], [4.111, 5.93, 5.834], [7.937, 3.948, 10.29], [6.579, 3.515, 7.614], [9.029, 7.876, 10.683], [0.697, 0.934, 9.732], [4.03, 4.74, 11.341], [9.33, 10.024, 14.273], [8.098, 8.753, 9.754], [4.159, 5.885, 7.458], [8.142, 3.76, 7.336], [2.794, 3.078, 8.706], [2.333, 5.225, 13.93], [2.457, 5.077, 11.042], [8.493, 4.478, 13.006], [8.94, 2.442, 6.735], [2.239, 0.499, 6.02], [9.228, 8.556, 6.678], [8.087, 7.658, 5.908], [5.133, 6.892, 8.301], [8.111, 5.044, 6.311], [3.501, 2.99, 5.872], [4.367, 2.756, 8.905], [4.866, 2.257, 6.362], [1.768, 4.616, 12.491], [2.849, 6.98, 5.515], [6.556, 4.764, 10.348], [3.508, 9.333, 8.196], [3.264, 0.193, 7.302], [6.653, 6.576, 7.852], [2.259, 8.384, 7.733], [9.095, 7.032, 15.729], [1.256, 5.402, 15.11], [6.864, 8.054, 14.351], [5.208, 9.427, 10.705], [0.204, 7.961, 6.22], [2.191, 4.226, 9.672], [7.531, 2.363, 10.516], [5.77, 6.361, 12.352], [4.776, 8.927, 12.148], [3.507, 4.221, 14.502], [8.663, 4.085, 8.847], [7.035, 0.954, 9.919], [3.886, 9.645, 9.749], [8.958, 4.421, 11.438], [5.348, 5.604, 11.015], [1.955, 1.749, 9.087], [7.078, 3.697, 13.061], [9.102, 10.183, 6.426], [2.8, 1.732, 5.09], [9.939, 0.973, 8.654], [10.374, 9.112, 23.357], [4.954, 1.043, 19.996], [9.353, 2.55, 16.896], [6.873, 3.864, 23.36], [3.964, 5.578, 17.69], [1.626, 5.157, 23.731], [3.374, 2.388, 21.97], [6.991, 7.918, 17.43], [10.372, 10.363, 21.774], [3.374, 3.862, 23.358], [5.854, 5.194, 16.733], [9.917, 8.643, 16.919], [3.566, 1.976, 16.155], [10.307, 5.793, 19.524], [8.624, 2.718, 23.784], [3.374, 7.639, 21.972], [6.875, 7.638, 21.971], [8.622, 10.407, 23.732], [8.624, 6.526, 22.259], [10.326, 10.37, 17.938], [10.374, 7.641, 21.968], [1.622, 2.716, 23.782], [4.151, 2.252, 18.35], [8.212, 9.117, 19.621], [5.6, 9.114, 19.647], [10.409, 9.659, 19.808], [3.374, 9.112, 23.359], [5.123, 2.716, 23.783], [5.467, 3.259, 17.069], [8.852, 1.007, 20.169], [10.373, 2.39, 21.971], [1.112, 1.139, 20.044], [7.237, 2.424, 18.852], [5.124, 7.966, 23.784], [6.847, 7.531, 19.416], [6.873, 10.362, 21.775], [10.373, 5.113, 21.777], [0.167, 4.832, 17.893], [6.961, 10.794, 19.6], [7.317, 2.316, 16.777], [6.875, 9.111, 23.358], [2.642, 3.369, 18.883], [3.123, 10.946, 18.097], [5.119, 5.157, 23.732], [8.62, 5.158, 23.734], [3.851, 8.427, 17.763], [6.874, 2.389, 21.972], [5.069, 3.73, 19.749], [8.626, 7.966, 23.784], [5.124, 1.276, 22.259], [10.198, 7.681, 18.625], [5.075, 6.678, 15.569], [3.373, 5.112, 21.774], [3.534, 5.087, 19.627], [7.076, 4.192, 19.858], [1.622, 1.277, 22.256], [5.141, 6.448, 20.178], [5.123, 6.527, 22.259], [5.123, 10.406, 23.732], [8.622, 1.278, 22.259], [6.873, 5.111, 21.776], [4.046, 9.161, 15.092], [3.584, 9.68, 19.534], [1.622, 10.407, 23.73], [4.642, 1.97, 13.608], [6.869, 5.53, 18.397], [3.374, 10.361, 21.774], [10.374, 3.862, 23.36], [4.915, 7.564, 13.637], [1.623, 6.527, 22.259], [1.622, 7.966, 23.784], [9.139, 3.966, 19.814], [5.971, 9.282, 16.314], [1.945, 6.56, 10.737], [1.275, 8.576, 16.265], [2.971, 7.122, 16.429], [1.769, 8.991, 19.919], [1.72, 6.057, 20.102], [6.623, 1.627, 13.183], [8.676, 0.674, 13.308], [2.262, 10.592, 15.759], [3.082, 6.673, 13.776], [8.421, 6.415, 20.214], [10.315, 2.359, 18.904], [8.413, 6.006, 13.484], [9.764, 4.715, 15.952], [10.715, 1.92, 13.148], [0.345, 10.538, 14.508], [0.279, 1.606, 11.103], [2.091, 1.839, 14.23], [6.72, 1.157, 15.204], [6.546, 10.904, 17.615], [0.528, 7.894, 9.941], [8.596, 9.76, 15.722]]}, "run_times": ["melt and quench of 2 cells with the learned potential PET-MAD, 64 runs (166 atoms): 2,122 to 6,489 s each on 4 vCPUs (AMD EPYC, Intel Xeon).", "r²SCAN relaxation, 128 runs (166 atoms): 437 to 18,633 s each on 16 vCPUs (AMD EPYC, Intel Xeon).", "HSE06 single point, 4 runs (166 atoms): 492 to 839 s each on 16 vCPUs (AMD EPYC)."]}